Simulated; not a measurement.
{"material": "amorphous SiO₂/largely crystalline HfO₂ with an oxide layer of 75% Ge and 25% Po", "family": "dipole layers between amorphous silica and largely crystalline hafnia", "design": {"dopant": "Po", "codopant": "Ge", "share": 75}, "added_cations_1e14_per_cm2": {"Ge": 5.44, "Po": 1.81}, "method": "Learned potentials made this structure. NEP89 quenched the two films, and PET-MAD relaxed them, and then, with every mass set to 25 u, melted the middle of the stack at 5000 K, held it at 3200 K for 4.5 ps, cooled it to 1400 K in 9 ps and then to 100 K, and relaxed it. r²SCAN at 500 eV (PAW, Γ point, dipole correction) then relaxed it for up to 12 steps, towards 0.12 eV/Å. Atoms tagged 0 stayed where the potentials put them, and those tagged 2 moved as one body. The undoped stacks' and crystalline oxides' values were calculated beforehand in the DFT code, with the same PAW files. A threshold shift is the vacuum step of a blank, which is the same stack with a layer of HfO₂, less this stack's.", "check_against_measurements": "This method missed its check: for six elements, differences between mean shifts were 0.32 V off, where 0.25 was allowed and predicting no change gives 0.44. That supports a large change's direction, and not its size. The other quantities are unchecked. No measured shift was compared for Ge. No measured shift was compared for Po.", "limits": "There is no silicon channel, gate metal or fixed charge, and the layer was put at the interface by hand. The potentials have no explicit long-range electrostatics. PET-MAD's energies favour large dipoles more than r²SCAN's do, so it probably exaggerates differences between layers. The slab's free faces can set its gap. The melt's height is fixed by an assumed volume for each oxide, which the added thickness mostly repeats.", "note": "This is one small glass. Its step scatters from glass to glass by 0.6 to 1.2 V, depending on the layer, so only the mean of many is a prediction. A state's shares are as the DFT code divides it among the atoms, and another division would give other shares.", "zero_of_the_shifts": "The blank only adds HfO₂ to HfO₂, which should shift nothing, yet its vacuum step lies 0.26 ± 0.05 V from that of the stack with no layer, for an unknown cause. So the zero of these shifts is unsure by about that much, and those from the blank were mostly more negative than the measured ones.", "threshold_shift_of_all_cells_V": {"mean": -0.609, "standard_error": 0.074, "cells": 126, "mean_from_the_stack_with_no_layer": -0.348}, "r2SCAN": {"vacuum_step_hafnia_less_silica_eV": -0.699, "slab_gap_eV": 3.288, "highest_filled_state_shares": {"Si": 0.0, "O": 0.96, "Hf": 0.04, "Po": 0.0, "Ge": 0.0}, "lowest_empty_state_shares": {"Si": 0.0, "O": 0.45, "Hf": 0.08, "Po": 0.45, "Ge": 0.01}, "threshold_shift_V": -1.096, "largest_force_left_eV_per_angstrom": 0.098, "dopants": {"Ge": {"effective_coordination_number": 3.96, "oxygen_bond_angstrom": 1.754, "share_of_its_oxygens_on_Si": 0.25, "share_of_its_oxygens_on_Hf": 0.55}, "Po": {"effective_coordination_number": 3.12, "oxygen_bond_angstrom": 2.027, "share_of_its_oxygens_on_Si": 0.0, "share_of_its_oxygens_on_Hf": 0.86}}, "Si_O_Si_bridges": 45, "oxygens_on_one_Si": 6, "O_O_bonds": 0}, "structure_from_the_learned_potentials": {"cell_angstrom": [10.5, 10.5, 29.0], "elements": "Si O O Si O O Si O O O O O O O O O O O Si Si O Si O O O O Si Si O O Si O O Si Si O Si O Si Si O O O O Si Si O O O O O O O Si Si O O O Si Si Si O O Si O O O Si O O O Si O O O O Hf O O O O Hf O O O O Hf O O O O O O Hf O Hf O O Hf O O O O Hf Hf Hf Hf Hf O Hf Hf Hf Hf O Hf Hf Hf O Hf O O O O Hf O Hf O O O O O O O O O O Hf O O Hf O Hf O O Po Ge O O O Ge O Ge Ge O O O O O O Po Ge O O Ge O O O O", "tags": "001001101000110110010000100110111011001001111000011011011100100101110101111211211112112222121222212212221121211121221122111221112212122211222112111111111111111111111111", "positions_angstrom": [[9.808, 4.388, 5.893], [6.827, 3.411, 7.687], [8.461, 5.176, 11.628], [0.954, 9.727, 6.34], [6.502, 7.398, 5.344], [5.086, 6.9, 9.684], [3.038, 4.516, 9.078], [2.878, 5.903, 8.249], [8.447, 7.246, 9.704], [0.759, 0.532, 5.355], [5.803, 4.938, 5.896], [9.678, 7.114, 7.348], [5.354, 5.943, 12.095], [5.541, 2.378, 14.877], [9.866, 4.404, 7.508], [3.058, 8.363, 9.1], [9.536, 1.456, 11.742], [4.779, 7.23, 7.182], [6.358, 0.833, 6.328], [8.522, 0.41, 11.066], [8.28, 4.0, 5.499], [10.03, 7.358, 5.785], [0.396, 3.266, 5.4], [7.738, 0.859, 7.227], [6.055, 4.141, 10.246], [0.888, 8.255, 5.659], [6.811, 3.658, 6.09], [9.278, 6.289, 10.751], [4.229, 1.458, 11.251], [4.859, 0.7, 7.045], [0.06, 4.276, 8.952], [6.691, 8.103, 11.612], [4.97, 3.543, 12.555], [3.263, 0.778, 7.479], [5.795, 3.273, 8.905], [3.458, 4.708, 10.649], [3.914, 7.117, 8.525], [10.159, 9.804, 7.362], [5.545, 0.807, 10.516], [6.037, 6.415, 6.54], [4.265, 3.652, 8.506], [5.26, 1.716, 17.79], [5.908, 1.713, 9.253], [1.613, 3.831, 8.856], [5.347, 7.306, 11.259], [0.844, 1.93, 6.205], [7.196, 6.24, 7.698], [6.655, 10.052, 5.347], [10.175, 5.834, 5.218], [1.564, 2.117, 11.149], [10.452, 5.646, 9.841], [2.39, 1.992, 6.768], [10.434, 3.759, 12.492], [2.744, 1.174, 10.633], [7.415, 8.677, 5.742], [6.934, 0.697, 11.324], [9.914, 3.143, 9.905], [3.0, 1.097, 9.038], [9.21, 0.554, 7.874], [8.287, 7.394, 8.117], [0.023, 2.639, 11.327], [6.299, 2.237, 5.484], [8.869, 8.301, 5.097], [3.569, 9.12, 10.437], [10.222, 1.77, 7.405], [9.176, 5.328, 14.334], [4.974, 9.86, 10.039], [4.941, 4.574, 11.355], [7.6, 8.695, 7.384], [8.922, 0.309, 9.475], [2.43, 9.941, 7.008], [9.021, 4.438, 13.018], [1.156, 0.733, 18.394], [0.092, 10.278, 14.524], [6.348, 5.31, 20.228], [6.317, 9.0, 23.891], [2.201, 9.462, 18.673], [3.704, 7.357, 16.38], [2.818, 9.003, 23.893], [1.53, 5.393, 17.288], [8.106, 5.556, 17.633], [8.261, 6.446, 15.775], [3.686, 4.526, 15.025], [4.563, 6.598, 21.889], [7.998, 1.502, 18.57], [7.938, 7.856, 14.225], [4.562, 2.6, 23.465], [9.815, 6.562, 23.85], [1.065, 9.322, 22.08], [2.815, 3.748, 23.903], [3.122, 1.884, 13.758], [6.313, 1.307, 23.836], [4.664, 4.844, 17.862], [2.816, 10.437, 22.36], [1.057, 1.352, 21.88], [6.317, 10.438, 22.363], [4.561, 1.347, 21.88], [9.93, 7.231, 16.466], [9.816, 10.442, 22.366], [9.817, 9.005, 23.898], [9.878, 5.547, 20.156], [4.566, 9.32, 22.074], [8.066, 1.351, 21.884], [4.567, 7.854, 23.47], [0.543, 1.815, 19.939], [8.295, 9.853, 18.961], [1.063, 2.6, 23.47], [1.352, 7.28, 16.358], [6.31, 3.749, 23.893], [1.21, 5.677, 19.379], [4.907, 5.724, 16.186], [8.042, 6.096, 19.479], [8.068, 7.854, 23.47], [9.378, 2.863, 20.204], [6.313, 5.188, 22.369], [2.814, 5.189, 22.376], [4.662, 4.215, 19.718], [6.306, 7.264, 16.328], [1.066, 7.856, 23.475], [9.813, 1.309, 23.841], [2.441, 1.062, 16.172], [6.139, 2.716, 20.194], [3.541, 2.589, 19.54], [9.815, 5.192, 22.376], [8.068, 6.6, 21.888], [0.355, 0.433, 16.398], [1.088, 3.536, 18.932], [7.826, 2.101, 16.029], [8.066, 4.074, 22.083], [8.069, 9.323, 22.078], [2.931, 5.215, 20.241], [2.816, 6.561, 23.846], [8.86, 9.662, 12.032], [2.811, 1.307, 23.831], [1.064, 4.075, 22.088], [6.318, 6.558, 23.841], [5.15, 8.898, 16.668], [2.848, 0.045, 20.275], [4.561, 4.071, 22.078], [8.063, 2.602, 23.47], [9.813, 3.751, 23.902], [4.676, 0.948, 19.634], [1.285, 7.427, 14.375], [1.061, 6.603, 21.892], [1.998, 3.279, 17.068], [7.782, 2.158, 20.222], [7.96, 3.241, 13.391], [9.668, 7.317, 11.947], [1.594, 9.244, 16.732], [6.816, 1.3, 17.215], [6.662, 4.858, 15.362], [4.224, 3.18, 14.053], [3.317, 0.47, 14.803], [2.773, 9.688, 13.758], [7.938, 7.99, 19.229], [1.551, 7.575, 18.784], [4.808, 10.203, 15.279], [2.388, 10.104, 10.976], [9.463, 10.037, 17.416], [0.948, 9.028, 13.221], [8.164, 8.154, 12.579], [3.979, 8.124, 11.64], [4.158, 9.625, 18.298], [7.077, 3.214, 14.886], [9.759, 0.137, 20.235], [6.501, 0.085, 20.203], [0.278, 2.529, 16.4], [6.808, 10.014, 17.311]]}, "structure_after_r2SCAN": {"cell_angstrom": [10.5, 10.5, 29.0], "elements": "Si O O Si O O Si O O O O O O O O O O O Si Si O Si O O O O Si Si O O Si O O Si Si O Si O Si Si O O O O Si Si O O O O O O O Si Si O O O Si Si Si O O Si O O O Si O O O Si O O O O Hf O O O O Hf O O O O Hf O O O O O O Hf O Hf O O Hf O O O O Hf Hf Hf Hf Hf O Hf Hf Hf Hf O Hf Hf Hf O Hf O O O O Hf O Hf O O O O O O O O O O Hf O O Hf O Hf O O Po Ge O O O Ge O Ge Ge O O O O O O Po Ge O O Ge O O O O", "tags": "001001101000110110010000100110111011001001111000011011011100100101110101111211211112112222121222212212221121211121221122111221112212122211222112111111111111111111111111", "positions_angstrom": [[9.808, 4.388, 5.893], [6.827, 3.411, 7.687], [8.411, 5.104, 11.588], [0.954, 9.727, 6.34], [6.502, 7.398, 5.344], [5.081, 6.879, 9.685], [3.03, 4.51, 9.069], [2.878, 5.903, 8.249], [8.445, 7.233, 9.703], [0.759, 0.532, 5.355], [5.803, 4.938, 5.896], [9.678, 7.114, 7.348], [5.314, 5.914, 12.104], [5.533, 2.249, 14.811], [9.866, 4.404, 7.508], [3.067, 8.367, 9.092], [9.561, 1.391, 11.725], [4.779, 7.23, 7.182], [6.358, 0.833, 6.328], [8.528, 0.357, 11.063], [8.28, 4.0, 5.499], [10.03, 7.358, 5.785], [0.396, 3.266, 5.4], [7.738, 0.859, 7.227], [6.025, 4.118, 10.268], [0.888, 8.255, 5.659], [6.811, 3.658, 6.09], [9.237, 6.244, 10.754], [4.237, 1.45, 11.238], [4.859, 0.7, 7.045], [0.055, 4.256, 8.954], [6.686, 8.047, 11.646], [4.882, 3.52, 12.562], [3.263, 0.778, 7.479], [5.792, 3.268, 8.91], [3.424, 4.701, 10.643], [3.914, 7.117, 8.525], [10.159, 9.804, 7.362], [5.558, 0.799, 10.516], [6.037, 6.415, 6.54], [4.265, 3.652, 8.506], [5.352, 1.536, 17.785], [5.912, 1.707, 9.25], [1.609, 3.828, 8.832], [5.338, 7.274, 11.267], [0.844, 1.93, 6.205], [7.196, 6.24, 7.698], [6.655, 10.052, 5.347], [10.175, 5.834, 5.218], [1.574, 2.112, 11.139], [10.431, 5.615, 9.856], [2.39, 1.992, 6.768], [10.399, 3.714, 12.466], [2.751, 1.161, 10.632], [7.415, 8.677, 5.742], [6.946, 0.678, 11.318], [9.92, 3.099, 9.883], [3.004, 1.097, 9.033], [9.21, 0.554, 7.874], [8.287, 7.394, 8.117], [0.021, 2.593, 11.311], [6.299, 2.237, 5.484], [8.869, 8.301, 5.097], [3.581, 9.116, 10.434], [10.222, 1.77, 7.405], [9.141, 5.248, 14.288], [4.988, 9.852, 10.04], [4.896, 4.547, 11.366], [7.6, 8.695, 7.384], [8.916, 0.28, 9.465], [2.43, 9.941, 7.008], [8.969, 4.36, 12.979], [1.27, 0.585, 18.405], [0.157, 10.076, 14.544], [6.425, 5.119, 20.235], [6.398, 8.793, 23.913], [2.286, 9.292, 18.691], [3.767, 7.223, 16.432], [2.9, 8.796, 23.915], [1.625, 5.199, 17.338], [8.158, 5.402, 17.637], [8.291, 6.317, 15.802], [3.682, 4.398, 15.09], [4.645, 6.39, 21.91], [8.095, 1.336, 18.549], [7.976, 7.824, 14.271], [4.643, 2.392, 23.487], [9.896, 6.354, 23.872], [1.147, 9.115, 22.102], [2.897, 3.541, 23.924], [3.116, 1.763, 13.774], [6.394, 1.099, 23.858], [4.678, 4.677, 17.891], [2.897, 10.23, 22.381], [1.139, 1.144, 21.902], [6.399, 10.23, 22.385], [4.643, 1.14, 21.901], [9.993, 7.052, 16.454], [9.898, 10.234, 22.388], [9.898, 8.798, 23.919], [9.95, 5.354, 20.176], [4.648, 9.113, 22.096], [8.147, 1.143, 21.905], [4.648, 7.646, 23.491], [0.61, 1.619, 19.976], [8.387, 9.664, 18.953], [1.144, 2.392, 23.492], [1.418, 7.091, 16.43], [6.392, 3.541, 23.914], [1.287, 5.507, 19.44], [4.937, 5.581, 16.234], [8.121, 5.899, 19.501], [8.15, 7.646, 23.492], [9.437, 2.634, 20.247], [6.395, 4.981, 22.39], [2.896, 4.982, 22.397], [4.743, 4.039, 19.751], [6.354, 7.109, 16.35], [1.148, 7.648, 23.496], [9.895, 1.102, 23.862], [2.56, 0.888, 16.196], [6.208, 2.52, 20.206], [3.622, 2.4, 19.511], [9.897, 4.984, 22.398], [8.15, 6.392, 21.909], [0.459, 0.284, 16.414], [1.157, 3.366, 19.015], [7.84, 1.937, 15.975], [8.148, 3.866, 22.104], [8.151, 9.115, 22.099], [3.012, 5.024, 20.266], [2.897, 6.353, 23.868], [8.857, 9.59, 11.995], [2.893, 1.099, 23.852], [1.146, 3.868, 22.11], [6.4, 6.351, 23.862], [5.22, 8.761, 16.662], [2.928, -0.15, 20.296], [4.642, 3.864, 22.099], [8.145, 2.395, 23.491], [9.894, 3.543, 23.924], [4.754, 0.768, 19.643], [1.438, 7.261, 14.434], [1.143, 6.395, 21.914], [2.083, 3.098, 17.187], [7.837, 1.909, 20.233], [7.919, 3.155, 13.349], [9.629, 7.229, 11.98], [1.653, 9.068, 16.757], [6.908, 1.121, 17.217], [6.672, 4.703, 15.386], [4.19, 3.084, 14.067], [3.404, 0.333, 14.795], [2.836, 9.585, 13.719], [8.047, 7.799, 19.24], [1.607, 7.402, 18.799], [4.895, 10.034, 15.241], [2.4, 10.095, 10.967], [9.565, 9.886, 17.42], [1.046, 8.83, 13.298], [8.161, 8.115, 12.619], [3.974, 8.103, 11.625], [4.235, 9.476, 18.294], [7.073, 3.07, 14.868], [9.849, -0.077, 20.239], [6.615, -0.067, 20.198], [0.388, 2.379, 16.456], [6.902, 9.832, 17.297]]}, "run_times": ["melt and quench of 2 cells with the learned potential PET-MAD, 64 runs (168 atoms): 3,401 to 5,595 s each on 4 vCPUs (AMD EPYC, Intel Xeon).", "r²SCAN relaxation, 128 runs (168 atoms): 415 to 2,333 s each on 16 vCPUs (AMD EPYC, Intel Xeon).", "HSE06 single point, 4 runs (168 atoms): 967 to 1,011 s each on 16 vCPUs (AMD EPYC)."]}